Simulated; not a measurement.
{"series": "Ru(PhEt)* + O* → Ru(cyclo[C(CHCH3)CHCHCHCHCH])* + OH* (PhEt is ethylbenzene, C8H10), on the clean faces of conductors", "what_changes": "the face", "about": "These values are gathered from the members' own records, and the series may have further members that aren't given here. A pair of members is compared in the methods that have both. The methods disagree on it if two put it in opposite orders, each by more than any stated margin, and it's otherwise too close to tell if one is within that margin. Signs are counted likewise. A percentage is null where the mean size is within the margin. Agreement between methods doesn't show that they're right.", "quantities": [{"quantity": "the reaction's energy, in eV", "methods_and_checks": ["Plane-wave PAW DFT. rev-vdW-DF2 made the structures and vibrations, from starts that learned potentials proposed, and r²SCAN+rVV10, optB88-vdW and RPBE are single points on those structures. optB88-vdW is close kin to rev-vdW-DF2, so their agreement shows little, and RPBE has no dispersion, so it binds large fragments too weakly. A star marks what is adsorbed. Each fragment is alone in its cell on a clean face, where a film that grows is crowded and rough. Energies are electronic, with no zero-point energy unless they say so. Against 9 binding energies of H, O and small molecules on Ru, Rh and Ir, derived from measurements, the mean absolute error was 0.33 eV (29% of the mean size) in rev-vdW-DF2, 0.49 (43%) in r²SCAN+rVV10, 0.33 (29%) in optB88-vdW and 0.29 (25%) in RPBE. In rev-vdW-DF2, all of them were too strong. RPBE's error is mostly that of NH₃ and two alkanes, which it binds too weakly or not at all. In rev-vdW-DF2, 7 differences between them of over 0.2 eV (0.61 on average) were 25% off, and 100% had the right sign. So rev-vdW-DF2 missed our pass mark (0.2 eV and 25%, with differences under 50% off and 85% right in sign). Trends between faces are barely tested. No measured case had a halogen, a precursor or a large ligand, or was on Mo or a compound. In all 26 whole reactions that were checked against tabulated enthalpies (of metal halides, carbonyls and RuO₄), all four methods put the way from the gaseous precursor to the film too far uphill, by a mean 1.6 to 1.9 eV a molecule (47% to 57% of the mean size). Their spread doesn't show this error, and how it's shared among the steps is unknown."], "members": [{"member": "Ru(0001)", "note": "Ru(cyclo[C(CHCH3)CHCHCHCHCH])* has a ring that lies on the slab, and holds its Ru by only one carbon, so it's well on the way to splitting.", "rev-vdW-DF2": 0.18, "r²SCAN+rVV10": 0.1, "optB88-vdW": 0.43, "RPBE": 1.12}, {"member": "Ru(10-11)", "note": "Ru(cyclo[C(CHCH3)CHCHCHCHCH])* has a ring that lies on the slab, and holds its Ru by only one carbon, so it's well on the way to splitting.", "rev-vdW-DF2": -0.25, "r²SCAN+rVV10": -0.39, "optB88-vdW": -0.07, "RPBE": 0.57}], "agreement": {"margin": 0.05, "all methods but RPBE": {"on_each_member's_sign": {"agree": 2, "disagree": 0}, "on_each_pair's_order": {"agree": 1, "disagree": 0}}, "all methods": {"on_each_member's_sign": {"agree": 1, "disagree": 1}, "on_each_pair's_order": {"agree": 1, "disagree": 0}}, "r²SCAN+rVV10 against rev-vdW-DF2": {"on_each_member's_sign": {"agree": 2, "disagree": 0}, "on_each_pair's_order": {"agree": 1, "disagree": 0}, "mean_difference": -0.11, "mean_absolute_difference_as_percent_of_the_mean_size": 51.2, "mean_absolute_difference_in_changes_between_members_as_percent_of_their_mean_size": 14.0}, "optB88-vdW against rev-vdW-DF2": {"on_each_member's_sign": {"agree": 2, "disagree": 0}, "on_each_pair's_order": {"agree": 1, "disagree": 0}, "mean_difference": 0.215, "mean_absolute_difference_as_percent_of_the_mean_size": 100.0, "mean_absolute_difference_in_changes_between_members_as_percent_of_their_mean_size": 16.3}, "RPBE against rev-vdW-DF2": {"on_each_member's_sign": {"agree": 1, "disagree": 1}, "on_each_pair's_order": {"agree": 1, "disagree": 0}, "mean_difference": 0.88, "mean_absolute_difference_as_percent_of_the_mean_size": 409.3, "mean_absolute_difference_in_changes_between_members_as_percent_of_their_mean_size": 27.9}}}, {"quantity": "the barrier, as the rise from the reactants to the highest of them, the top and the products, in eV", "methods_and_checks": ["Plane-wave PAW DFT. rev-vdW-DF2 made the structures and vibrations, from starts that learned potentials proposed, and r²SCAN+rVV10, optB88-vdW and RPBE are single points on those structures. optB88-vdW is close kin to rev-vdW-DF2, so their agreement shows little, and RPBE has no dispersion, so it binds large fragments too weakly. A star marks what is adsorbed. Each fragment is alone in its cell on a clean face, where a film that grows is crowded and rough. Energies are electronic, with no zero-point energy unless they say so. Against 15 barriers of small molecules on Ru, Rh, Ir and NiAl, derived from measurements (three are those of functionals that match molecular beams, one of them RPBE), the mean absolute error was 0.41 eV (46% of the mean size) in rev-vdW-DF2, 0.50 (55%) in r²SCAN+rVV10, 0.35 (39%) in optB88-vdW and 0.16 (18%) in RPBE. On average rev-vdW-DF2 put the 7 from the gas 0.56 eV (77%) too low, the 5 splittings on the surface 0.29 eV (31%) too low and the 3 recombinations 0.28 eV (22%) too high. In rev-vdW-DF2, 29 differences between them of over 0.2 eV (0.87 on average) were 58% off, and 86% had the right sign. So rev-vdW-DF2 missed our pass mark (0.2 eV and 25%, with differences under 50% off and 85% right in sign). RPBE met it. Trends between faces are barely tested. No measured case had a halogen, a precursor or a large ligand, or was on Mo or a silicide. In all 26 whole reactions that were checked against tabulated enthalpies (of metal halides, carbonyls and RuO₄), all four methods put the way from the gaseous precursor to the film too far uphill, by a mean 1.6 to 1.9 eV a molecule (47% to 57% of the mean size). Their spread doesn't show this error, and how it's shared among the steps is unknown."], "members": [{"member": "Ru(0001)", "note": "Ru(cyclo[C(CHCH3)CHCHCHCHCH])* has a ring that lies on the slab, and holds its Ru by only one carbon, so it's well on the way to splitting. ", "rev-vdW-DF2": 1.39, "r²SCAN+rVV10": 1.53, "optB88-vdW": 1.42, "RPBE": 1.4}, {"member": "Ru(10-11)", "note": "Ru(cyclo[C(CHCH3)CHCHCHCHCH])* has a ring that lies on the slab, and holds its Ru by only one carbon, so it's well on the way to splitting. ", "rev-vdW-DF2": 1.22, "r²SCAN+rVV10": 1.26, "optB88-vdW": 1.23, "RPBE": 1.24}], "agreement": {"margin": 0.05, "all methods but RPBE": {"on_each_member's_sign": {"agree": 2, "disagree": 0}, "on_each_pair's_order": {"agree": 1, "disagree": 0}}, "all methods": {"on_each_member's_sign": {"agree": 2, "disagree": 0}, "on_each_pair's_order": {"agree": 1, "disagree": 0}}, "r²SCAN+rVV10 against rev-vdW-DF2": {"on_each_member's_sign": {"agree": 2, "disagree": 0}, "on_each_pair's_order": {"agree": 1, "disagree": 0}, "mean_difference": 0.09, "mean_absolute_difference_as_percent_of_the_mean_size": 6.9, "mean_absolute_difference_in_changes_between_members_as_percent_of_their_mean_size": 58.8}, "optB88-vdW against rev-vdW-DF2": {"on_each_member's_sign": {"agree": 2, "disagree": 0}, "on_each_pair's_order": {"agree": 1, "disagree": 0}, "mean_difference": 0.02, "mean_absolute_difference_as_percent_of_the_mean_size": 1.5, "mean_absolute_difference_in_changes_between_members_as_percent_of_their_mean_size": 11.8}, "RPBE against rev-vdW-DF2": {"on_each_member's_sign": {"agree": 2, "disagree": 0}, "on_each_pair's_order": {"agree": 1, "disagree": 0}, "mean_difference": 0.015, "mean_absolute_difference_as_percent_of_the_mean_size": 1.1, "mean_absolute_difference_in_changes_between_members_as_percent_of_their_mean_size": 5.9}}}]}